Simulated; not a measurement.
{"formula": "YSi2", "space_group": "P6/mmm", "property": "a calculation that gave no result", "of": {"calculation": "a search for hops in a learned potential", "settings": {"ion": "Si", "by": "vacancy"}}, "method": {"name": "a search for hops in a learned potential, for the crystal as relaxed in r²SCAN", "program": "UPET 0.3.1, and the DFT code"}, "notes": ["The remaining notes are on the crystal's structure and ground state.", "A real form can lie above another if it is made at high pressure or temperature. DFT can also misrank two forms, as r²SCAN puts rutile above anatase, and hcp Co above bcc."], "structure": {"cell": {"a": 4.066, "c": 4.002}, "sites": [["Y", "1a", 0, 0, 0], ["Si", "2d", "1/3", "2/3", 0.5]], "relaxed_in": "r²SCAN", "starting_structure": "a calculated one from the Materials Project"}, "ground_state": {"method": "r²SCAN", "program": "dft", "energy_above_hull_meV_per_atom": 96, "magnetic_order": "none"}, "notes_on_the_results": {"notes": ["No barrier is given for Si by vacancies in all three directions, since the lowest path that was found between Si's own sites needs a hop of 4.00 Å, while Y's lie 3.08 Å from them, so that a cycle of jumps through those, which isn't tried, may be lower. So DFT had no sound path to calculate. The search ran in the learned potential PET-MAD, in a supercell of 54 atoms that repeats every 10.7 Å, with the crystal's lattice held. The vacancy and its saddles were then relaxed again in a cell of 324 atoms (17.5 Å), whose energies are given. Energies are counted from the vacancy's lowest form. The lowest hops are one of 2.35 Å along ⟨1 −1 0⟩, with its saddle at 0.03 eV; one of 4.00 Å along c, at 1.28 eV. Of 5 candidate hops, 2 were followed to a saddle. As the potential relaxes them, without DFT, the hops that it followed to a saddle cross the crystal in all three directions at 1.28 eV, which fails a check and may be far off. That figure doesn't count as a value. Every barrier, place, length and energy here, but the perfect crystal's, comes from structures that the learned potential relaxed and DFT didn't. In the supercell the potential has 0.05 eV for the saddle that limits its own easiest path, and on the same structures, with no atom moved, a second potential, PET-OMat, has 0.04 eV.", "The remaining notes are on the crystal's structure and ground state.", "Another structure of this formula, one from the Materials Project in space group I4_1/amd, lies 17 meV per atom below the crystal."]}, "run_times": {"this_calculation": ["The learned potential PET-MAD, relaxations and nudged elastic bands for a vacancy's hops (53 atoms, at least 2 paths, minima and saddles relaxed again with 323 atoms): 2.4 min on 16 vCPUs (AMD EPYC)."]}}